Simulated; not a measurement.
{"formula": "KClO4", "space_group": "F-43m", "property": "piezoelectric response", "method": {"name": "r²SCAN, from the Berry phases and stresses of strained cells, the Born charges and the vibrations at Γ, at 0 K", "program": "dft", "known_error": "In our tests of r²SCAN on three crystals like wurtzite, d₃₃ was 2 to 20% from the measured one, and a soft crystal's coefficients, or those whose electrons' and atoms' parts largely cancel, can be much further off."}, "notes": ["The remaining notes are on the crystal's structure and ground state.", "A real form can lie above another if it is made at high pressure or temperature. DFT can also misrank two forms, as r²SCAN puts rutile above anatase, and hcp Co above bcc.", "The gap in r²SCAN is typically 20 to 30% too narrow, by our tests."], "caution": "Some of these results are doubtful; see the notes after them.", "structure": {"cell": {"a": 7.459}, "sites": [["K", "4a", 0, 0, 0], ["Cl", "4b", 0.5, 0.5, 0.5], ["O", "16e", 0.3877, 0.3877, 0.3877]], "relaxed_in": "r²SCAN", "starting_structure": "a calculated one from the Materials Project"}, "values": {"largest_longitudinal_e_C_per_m2": null, "largest_longitudinal_d_pC_per_N": null, "largest_shear_d_pC_per_N": null, "size_of_hydrostatic_d_pC_per_N": null, "largest_longitudinal_g_mV_m_per_N": null, "largest_thickness_coupling_k2_percent": null, "largest_shear_thickness_coupling_k2_percent": null, "largest_clamped_film_e31f_C_per_m2": null, "largest_harvesting_figure_GPa": null, "e_C_per_m2": null, "d_pC_per_N": null}, "ground_state": {"method": "r²SCAN", "program": "dft", "energy_above_hull_meV_per_atom": 86, "magnetic_order": "none"}, "notes_on_the_results": {"notes": ["No reliable coefficients were found. A vibration at Γ is imaginary, at 90i cm⁻¹, so in r²SCAN the crystal would distort, unless zero-point motion or heat holds it. The response to a strain is given only at a minimum. That vibration's kinetic energy is 100% O. Moving the atoms along the vibration at 90i cm⁻¹ would lower the space group to I-4, R3 or Cm, or further, depending on how its components are combined.", "The remaining notes are on the crystal's structure and ground state.", "Another structure of this formula, a measured one (COD 9011079) in space group Pnma, lies 58 meV per atom below the crystal."]}, "run_times": {"this_property": ["r²SCAN DFPT Γ-point phonons, permittivity and Born charges with their ground state (6 atoms, 5×5×5 k-mesh, further k-points of its own for the field's response): 10 s on 4 vCPUs (AMD EPYC)."]}}